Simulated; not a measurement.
{"series": "adsorption of a growth species, as the reaction changes (crystal: GaN; face: (11-20); cover: none)", "what_changes": "the reaction", "about": "These values are gathered from the members' own records, and the series may have further members that aren't given here. A pair of members is compared in the methods that have both. The methods disagree on it if two put it in opposite orders, each by more than any stated margin, and it's otherwise too close to tell if one is within that margin. Signs are counted likewise. A percentage is null where the mean size is within the margin. Agreement between methods doesn't show that they're right.", "quantities": [{"quantity": "the adsorption energy, in eV", "methods_and_checks": ["Plane-wave PAW DFT on slabs in VASP 6.6.1, with no zero-point terms. A learned potential proposed the structures, r²SCAN+rVV10 converged them, and any other method is a single point on those. This sort of step hasn't been checked against measurements. Where 17 of our saddles' energies from the gas were set against experiments, mostly for small molecules on silicon and metals, r²SCAN+rVV10 was off by 0.38 eV on average (70% of their mean size), and too low in 16. On the same structures the error was 0.30 eV (55%) in rev-vdW-DF2, 0.28 eV (51%) in RPBE. These checks, and any counts of repeated searches, are from calculations in our DFT code, another code. On our DFT code's structures for 81 cases, VASP's barriers and energies differed from that code's by a mean 0.016 eV in r²SCAN+rVV10 (1.4% of their mean size), by 0.009 eV or less in HSE06-D3(BJ) and RPBE (under 1%), and by 0.031 eV in rev-vdW-DF2 (3%). In the 38 quickest of 64 cases that were repeated whole, r²SCAN+rVV10's values differed by a median 0.013 eV (1%). But three of those searches ended with another path or site, and had values up to fourfold, or 1.5 eV, apart. RPBE has no dispersion term, so can put a state that dispersion binds, as it does a large adsorbed molecule, far too high. The methods' agreement is therefore also counted without it."], "members": [{"member": "AlCH₃(g) → AlCH₃*", "r²SCAN+rVV10": -3.14, "HSE06-D3(BJ)": -3.08, "rev-vdW-DF2": -2.72, "RPBE": -1.86}, {"member": "GaH(g) → GaH*", "r²SCAN+rVV10": -2.81, "HSE06-D3(BJ)": -2.66, "rev-vdW-DF2": -2.48, "RPBE": -1.82}], "agreement": {"margin": 0.03, "all methods but RPBE": {"on_each_member's_sign": {"agree": 2, "disagree": 0}, "on_each_pair's_order": {"agree": 1, "disagree": 0}}, "all methods": {"on_each_member's_sign": {"agree": 2, "disagree": 0}, "on_each_pair's_order": {"agree": 1, "disagree": 0}}, "HSE06-D3(BJ) against r²SCAN+rVV10": {"on_each_member's_sign": {"agree": 2, "disagree": 0}, "on_each_pair's_order": {"agree": 1, "disagree": 0}, "mean_difference": 0.105, "mean_absolute_difference_as_percent_of_the_mean_size": 3.5, "mean_absolute_difference_in_changes_between_members_as_percent_of_their_mean_size": 27.3}, "rev-vdW-DF2 against r²SCAN+rVV10": {"on_each_member's_sign": {"agree": 2, "disagree": 0}, "on_each_pair's_order": {"agree": 1, "disagree": 0}, "mean_difference": 0.375, "mean_absolute_difference_as_percent_of_the_mean_size": 12.6, "mean_absolute_difference_in_changes_between_members_as_percent_of_their_mean_size": 27.3}, "RPBE against r²SCAN+rVV10": {"on_each_member's_sign": {"agree": 2, "disagree": 0}, "on_each_pair's_order": {"agree": 1, "disagree": 0}, "mean_difference": 1.14, "mean_absolute_difference_as_percent_of_the_mean_size": 38.2, "mean_absolute_difference_in_changes_between_members_as_percent_of_their_mean_size": 87.9}}}]}